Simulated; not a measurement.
{"material": "amorphous SiO₂/largely crystalline HfO₂ with an oxide layer of 75% Be and 25% Sc", "family": "dipole layers between amorphous silica and largely crystalline hafnia", "design": {"dopant": "Sc", "codopant": "Be", "share": 75}, "added_cations_1e14_per_cm2": {"Be": 5.44, "Sc": 1.81}, "method": "Learned potentials made this structure. NEP89 quenched the two films, and PET-MAD relaxed them, and then, with every mass set to 25 u, melted the middle of the stack at 5000 K, held it at 3200 K for 4.5 ps, cooled it to 1400 K in 9 ps and then to 100 K, and relaxed it. r²SCAN at 500 eV (PAW, Γ point, dipole correction) then relaxed it for up to 12 steps, towards 0.12 eV/Å. Atoms tagged 0 stayed where the potentials put them, and those tagged 2 moved as one body. The undoped stacks' and crystalline oxides' values were calculated beforehand in the DFT code, with the same PAW files. A threshold shift is the vacuum step of a blank, which is the same stack with a layer of HfO₂, less this stack's.", "check_against_measurements": "This method missed its check: for six elements, differences between mean shifts were 0.32 V off, where 0.25 was allowed and predicting no change gives 0.44. That supports a large change's direction, and not its size. The other quantities are unchecked. No measured shift was compared for Be. Measured with Sc alone, in other stacks: −0.05 V for a whole film of its oxide, with fixed charge taken out (Adachi et al., ECS Transactions 11(4), 157, 2007).", "limits": "There is no silicon channel, gate metal or fixed charge, and the layer was put at the interface by hand. The potentials have no explicit long-range electrostatics. PET-MAD's energies favour large dipoles more than r²SCAN's do, so it probably exaggerates differences between layers. The slab's free faces can set its gap. The melt's height is fixed by an assumed volume for each oxide, which the added thickness mostly repeats.", "note": "This is one small glass. Its step scatters from glass to glass by 0.6 to 1.2 V, depending on the layer, so only the mean of many is a prediction. A state's shares are as the DFT code divides it among the atoms, and another division would give other shares.", "zero_of_the_shifts": "The blank only adds HfO₂ to HfO₂, which should shift nothing, yet its vacuum step lies 0.26 ± 0.05 V from that of the stack with no layer, for an unknown cause. So the zero of these shifts is unsure by about that much, and those from the blank were mostly more negative than the measured ones.", "threshold_shift_of_all_cells_V": {"mean": 0.051, "standard_error": 0.065, "cells": 128, "mean_from_the_stack_with_no_layer": 0.316}, "r2SCAN": {"vacuum_step_hafnia_less_silica_eV": -2.003, "slab_gap_eV": 3.908, "highest_filled_state_shares": {"O": 0.94, "Si": 0.02, "Hf": 0.01, "Be": 0.01, "Sc": 0.02}, "lowest_empty_state_shares": {"O": 0.39, "Si": 0.0, "Hf": 0.49, "Be": 0.0, "Sc": 0.12}, "threshold_shift_V": 0.329, "largest_force_left_eV_per_angstrom": 0.103, "dopants": {"Be": {"effective_coordination_number": 3.35, "oxygen_bond_angstrom": 1.591, "share_of_its_oxygens_on_Si": 0.5, "share_of_its_oxygens_on_Hf": 0.72}, "Sc": {"effective_coordination_number": 4.95, "oxygen_bond_angstrom": 2.108, "share_of_its_oxygens_on_Si": 0.2, "share_of_its_oxygens_on_Hf": 0.9}}, "Si_O_Si_bridges": 40, "oxygens_on_one_Si": 16, "O_O_bonds": 0}, "structure_from_the_learned_potentials": {"cell_angstrom": [10.5, 10.5, 28.0], "elements": "O O O Si O O O Si Si Si O O O O Si O O O O O O O O O O Si Si O O O Si Si O Si O O Si O O O Si Si Si O Si O O Si O O O O O O O O Si O Si O O Si Si O Si O Si Si O Si O O O Hf O O Hf O O Hf O O O Hf O O Hf Hf Hf O O Hf Hf O O O Hf Hf O O O O O O O Hf O Hf Hf Hf O O O O O O O Hf O O Hf O O Hf O Hf O O O Hf Hf O Hf O O O O O O O O Hf Hf O O O O O Be Be O O O Be Sc Be Sc O Be O Be", "tags": "10011101101011011000001010011010111000100000101001110010001011000011011122122111111212222111221121222212211112121222111122112111111121211222212111111111111111111", "positions_angstrom": [[1.799, 10.212, 12.101], [8.244, 7.063, 5.29], [1.873, 1.411, 7.109], [2.83, 3.959, 12.301], [1.218, 3.821, 12.602], [2.572, 6.174, 10.181], [1.326, 9.439, 7.378], [6.817, 6.557, 10.834], [9.539, 2.62, 9.638], [7.905, 9.722, 8.585], [8.691, 6.536, 13.946], [9.821, 8.393, 6.568], [2.261, 7.038, 16.842], [6.931, 9.768, 12.566], [4.308, 3.884, 6.498], [4.513, 10.15, 11.278], [5.824, 3.509, 10.185], [9.495, 9.501, 8.915], [7.973, 9.884, 5.375], [5.726, 4.216, 5.775], [7.394, 2.097, 5.642], [3.8, 10.243, 7.603], [8.287, 7.828, 16.568], [7.485, 3.846, 7.692], [7.351, 5.815, 9.493], [7.238, 3.66, 6.079], [0.405, 1.994, 6.858], [10.378, 2.138, 10.929], [6.812, 5.643, 12.197], [1.698, 5.361, 7.845], [0.332, 10.074, 12.804], [2.68, 9.256, 8.226], [3.279, 3.591, 10.752], [6.098, 10.441, 11.299], [8.018, 2.081, 9.789], [7.784, 0.582, 7.704], [1.443, 4.853, 6.314], [3.001, 4.612, 5.804], [8.159, 3.42, 11.935], [8.394, 4.509, 5.3], [8.338, 4.94, 8.549], [3.43, 1.327, 7.499], [1.965, 6.646, 8.784], [0.536, 7.417, 8.841], [1.463, 7.858, 15.652], [4.382, 4.26, 8.102], [9.443, 4.243, 9.508], [0.031, 8.687, 7.971], [7.431, 8.528, 7.547], [2.439, 9.614, 9.772], [9.292, 10.19, 12.171], [2.605, 8.508, 14.786], [0.649, 3.451, 6.222], [0.347, 5.81, 5.511], [6.952, 9.937, 9.94], [4.195, 2.248, 6.411], [9.213, 5.822, 5.826], [9.158, 5.789, 7.453], [7.152, 5.983, 13.704], [9.852, 1.128, 5.978], [8.447, 2.653, 17.297], [3.01, 9.52, 11.276], [8.248, 0.815, 6.151], [3.086, 7.684, 8.166], [8.273, 8.459, 6.131], [10.147, 2.132, 8.254], [3.675, 6.602, 11.305], [4.329, 3.351, 9.517], [3.798, 1.894, 8.971], [7.065, 2.73, 10.934], [3.186, 8.033, 11.858], [5.186, 6.808, 10.691], [9.236, 1.064, 20.434], [5.312, 9.901, 21.135], [6.718, 10.159, 16.866], [4.039, 2.758, 22.333], [5.512, 6.221, 20.822], [8.37, 1.752, 13.9], [9.441, 4.0, 15.366], [3.747, 4.087, 18.21], [3.458, 2.043, 17.621], [5.562, 1.886, 15.959], [8.737, 9.721, 18.444], [2.932, 7.784, 22.079], [1.58, 2.873, 15.587], [1.144, 4.434, 20.64], [5.406, 2.688, 20.792], [7.866, 1.021, 21.97], [0.474, 6.43, 20.622], [8.229, 9.825, 14.775], [6.154, 7.064, 14.444], [0.242, 3.35, 17.008], [2.692, 4.437, 21.942], [3.493, 9.738, 22.528], [8.929, 3.873, 20.037], [7.11, 7.022, 19.694], [0.074, 2.632, 20.899], [1.79, 0.658, 17.628], [6.111, 8.169, 21.624], [6.96, 6.009, 22.32], [3.898, 4.341, 20.297], [6.426, 4.407, 20.415], [2.566, 0.665, 15.411], [8.826, 9.542, 21.933], [1.238, 8.379, 21.17], [9.07, 5.919, 16.043], [4.611, 6.009, 18.36], [6.333, 9.015, 15.155], [7.528, 3.796, 18.551], [8.087, 7.643, 21.494], [5.489, 7.861, 16.872], [9.235, 2.691, 22.452], [1.882, 6.718, 19.139], [1.561, 2.767, 22.504], [1.662, 6.192, 22.383], [1.216, 0.775, 20.964], [5.638, 9.488, 19.096], [7.173, 8.457, 18.237], [6.922, 4.747, 14.756], [1.934, 4.456, 17.71], [10.323, 9.871, 20.371], [3.966, 7.811, 20.421], [1.032, 9.842, 18.772], [5.207, 0.732, 17.748], [6.25, 0.078, 22.71], [3.704, 2.544, 15.331], [0.765, 2.23, 18.642], [5.71, 2.764, 18.634], [0.193, 8.608, 13.43], [3.554, 7.829, 18.323], [9.965, 2.765, 12.717], [0.503, 8.986, 16.325], [7.998, 4.335, 21.818], [4.321, 4.341, 16.248], [6.529, 0.96, 20.406], [10.283, 5.449, 17.538], [9.557, 7.839, 20.051], [6.76, 2.774, 22.3], [9.39, 6.067, 21.83], [3.916, 0.962, 20.456], [4.117, 6.049, 22.341], [9.298, 9.904, 16.533], [2.791, 1.157, 22.103], [3.558, 9.891, 17.679], [7.844, 7.748, 11.157], [3.611, 3.063, 13.446], [0.345, 6.746, 15.111], [0.389, 1.016, 13.671], [8.163, 9.086, 11.758], [8.202, 0.216, 13.438], [3.47, 5.484, 12.466], [7.343, 5.295, 17.274], [4.793, 9.954, 14.639], [3.301, 9.838, 14.904], [7.622, 2.835, 15.318], [10.056, 7.348, 13.883], [5.616, 5.906, 16.248], [0.084, 1.053, 16.375], [1.113, 1.353, 15.066], [6.274, 1.501, 11.628], [1.408, 5.958, 17.814]]}, "structure_after_r2SCAN": {"cell_angstrom": [10.5, 10.5, 28.0], "elements": "O O O Si O O O Si Si Si O O O O Si O O O O O O O O O O Si Si O O O Si Si O Si O O Si O O O Si Si Si O Si O O Si O O O O O O O O Si O Si O O Si Si O Si O Si Si O Si O O O Hf O O Hf O O Hf O O O Hf O O Hf Hf Hf O O Hf Hf O O O Hf Hf O O O O O O O Hf O Hf Hf Hf O O O O O O O Hf O O Hf O O Hf O Hf O O O Hf Hf O Hf O O O O O O O O Hf Hf O O O O O Be Be O O O Be Sc Be Sc O Be O Be", "tags": "10011101101011011000001010011010111000100000101001110010001011000011011122122111111212222111221121222212211112121222111122112111111121211222212111111111111111111", "positions_angstrom": [[1.863, 10.206, 12.06], [8.244, 7.063, 5.29], [1.873, 1.411, 7.109], [2.875, 3.928, 12.255], [1.294, 3.78, 12.614], [2.514, 6.172, 10.2], [1.326, 9.439, 7.378], [6.751, 6.509, 10.716], [9.564, 2.621, 9.656], [7.905, 9.722, 8.585], [8.827, 6.324, 13.627], [9.821, 8.393, 6.568], [2.409, 6.745, 16.551], [6.956, 9.677, 12.528], [4.308, 3.884, 6.498], [4.544, 10.142, 11.249], [5.848, 3.45, 10.187], [9.495, 9.501, 8.915], [7.973, 9.884, 5.375], [5.726, 4.216, 5.775], [7.394, 2.097, 5.642], [3.8, 10.243, 7.603], [8.463, 7.552, 16.283], [7.485, 3.846, 7.692], [7.28, 5.836, 9.36], [7.238, 3.66, 6.079], [0.405, 1.994, 6.858], [10.402, 2.175, 10.953], [6.774, 5.483, 11.987], [1.698, 5.361, 7.845], [0.355, 9.975, 12.637], [2.68, 9.256, 8.226], [3.293, 3.632, 10.694], [6.12, 10.42, 11.301], [8.052, 2.056, 9.824], [7.784, 0.582, 7.704], [1.443, 4.853, 6.314], [3.001, 4.612, 5.804], [8.176, 3.374, 12.0], [8.394, 4.509, 5.3], [8.338, 4.94, 8.549], [3.43, 1.327, 7.499], [1.965, 6.646, 8.784], [0.536, 7.417, 8.841], [1.609, 7.594, 15.379], [4.382, 4.26, 8.102], [9.407, 4.249, 9.542], [0.031, 8.687, 7.971], [7.431, 8.528, 7.547], [2.443, 9.613, 9.761], [9.32, 10.083, 11.988], [2.763, 8.246, 14.531], [0.649, 3.451, 6.222], [0.347, 5.81, 5.511], [6.994, 9.91, 9.962], [4.195, 2.248, 6.411], [9.213, 5.822, 5.826], [9.158, 5.789, 7.453], [7.274, 5.816, 13.446], [9.852, 1.128, 5.978], [8.648, 2.469, 17.012], [3.052, 9.5, 11.239], [8.248, 0.815, 6.151], [3.086, 7.684, 8.166], [8.273, 8.459, 6.131], [10.147, 2.132, 8.254], [3.656, 6.571, 11.286], [4.358, 3.342, 9.499], [3.798, 1.894, 8.971], [7.097, 2.702, 10.964], [3.233, 8.022, 11.823], [5.134, 6.772, 10.607], [9.413, 0.775, 20.155], [5.49, 9.612, 20.856], [6.927, 9.909, 16.617], [4.216, 2.469, 22.053], [5.689, 5.933, 20.543], [8.404, 1.536, 13.764], [9.63, 3.731, 14.957], [3.912, 3.804, 17.933], [3.644, 1.757, 17.346], [5.766, 1.669, 15.703], [8.9, 9.419, 18.212], [3.109, 7.495, 21.8], [1.742, 2.607, 15.364], [1.321, 4.145, 20.36], [5.583, 2.399, 20.513], [8.043, 0.733, 21.691], [0.652, 6.142, 20.343], [8.421, 9.581, 14.552], [6.29, 6.899, 14.19], [0.39, 3.075, 16.747], [2.869, 4.148, 21.662], [3.67, 9.45, 22.248], [9.111, 3.599, 19.759], [7.277, 6.734, 19.412], [0.251, 2.344, 20.62], [1.954, 0.378, 17.377], [6.288, 7.881, 21.345], [7.138, 5.72, 22.04], [4.075, 4.052, 20.017], [6.604, 4.118, 20.136], [2.658, 0.392, 15.178], [9.003, 9.254, 21.653], [1.415, 8.09, 20.89], [9.211, 5.647, 15.704], [4.778, 5.733, 18.071], [6.488, 8.834, 14.876], [7.697, 3.556, 18.287], [8.264, 7.354, 21.214], [5.661, 7.621, 16.613], [9.412, 2.402, 22.172], [2.042, 6.432, 18.849], [1.738, 2.478, 22.225], [1.84, 5.904, 22.104], [1.393, 0.486, 20.684], [5.827, 9.216, 18.823], [7.34, 8.152, 17.953], [7.102, 4.615, 14.551], [2.098, 4.172, 17.461], [10.5, 9.583, 20.091], [4.143, 7.522, 20.141], [1.196, 9.544, 18.496], [5.387, 0.433, 17.485], [6.427, -0.21, 22.431], [3.856, 2.26, 15.088], [0.938, 1.968, 18.391], [5.902, 2.477, 18.356], [0.268, 8.472, 13.177], [3.701, 7.541, 18.037], [10.011, 2.745, 12.791], [0.68, 8.731, 16.072], [8.175, 4.046, 21.538], [4.497, 4.056, 15.992], [6.706, 0.671, 20.126], [10.446, 5.177, 17.19], [9.732, 7.542, 19.778], [6.937, 2.485, 22.021], [9.568, 5.778, 21.55], [4.093, 0.673, 20.177], [4.294, 5.761, 22.062], [9.462, 9.632, 16.303], [2.968, 0.869, 21.824], [3.724, 9.602, 17.423], [7.791, 7.662, 11.103], [3.727, 2.954, 13.277], [0.474, 6.528, 14.794], [0.385, 0.883, 13.551], [8.16, 9.022, 11.595], [8.312, 0.046, 13.292], [3.488, 5.461, 12.461], [7.506, 5.04, 17.012], [4.91, 9.802, 14.531], [3.413, 9.588, 14.695], [7.632, 2.618, 15.114], [10.176, 7.171, 13.59], [5.759, 5.668, 15.986], [0.229, 0.8, 16.18], [1.234, 1.113, 14.874], [6.31, 1.464, 11.659], [1.566, 5.67, 17.512]]}, "run_times": ["melt and quench of 2 cells with the learned potential PET-MAD, 64 runs (161 atoms): 1,920 to 4,810 s each on 4 vCPUs (AMD EPYC, Intel Xeon).", "r²SCAN relaxation, 128 runs (161 atoms): 111 to 1,269 s each on 16 vCPUs (AMD EPYC, Intel Xeon).", "HSE06 single point, 4 runs (161 atoms): 605 to 812 s each on 16 vCPUs (AMD EPYC, Intel Xeon)."]}